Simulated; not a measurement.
{"formula": "Pd4P", "space_group": "Pm", "property": "Bader charges", "method": {"name": "r²SCAN, with Bader's analysis of the density", "program": "our DFT code", "known_error": "In our tests on over 100 crystals, our DFT code's and VASP's mean charges of an element differed by 0.01 e in the median, and by about 0.3 e at most, in perchlorates, where our DFT code's match a calculation with all the electrons."}, "notes": ["Sites are numbered by element in the order of the structure's list, and are given only where an element's atoms differ by 0.05 e or more.", "A Bader charge is not an oxidation state: in a salt it's usually smaller, and in an alloy it also counts how the atoms share the space.", "Our own script averages the atoms' charges, and gives any maximum of the density on a bond between two like atoms of a non-metal or metalloid to those atoms.", "Electrons between the atoms, as in an electride, count as an atom's unless the density has a maximum there."], "values": {"mean_charges_e": {"Pd": -0.04, "P": 0.18}, "charges_of_unlike_sites_e": {"Pd1": -0.04, "Pd2": -0.01, "Pd3": -0.07, "Pd4": -0.07, "Pd5": -0.04, "Pd6": -0.05, "Pd7": -0.08, "Pd8": 0.0, "P1": 0.14, "P2": 0.19, "P3": 0.21}, "mean_basin_volumes_Å3": {"Pd": 15.7, "P": 11.2}}, "structure": {"cell": {"a": 5.148, "b": 7.562, "c": 5.713, "beta": 90.02}, "sites": [["Pd", "1a", 0, 0, 0], ["Pd", "1a", 0.2479, 0, 0.503], ["Pd", "1b", 0.5093, 0.5, 0.4472], ["Pd", "1b", 0.7236, 0.5, 0.9626], ["Pd", "2c", 0.0473, 0.3144, 0.3029], ["Pd", "2c", 0.2058, 0.3162, 0.8133], ["Pd", "2c", 0.5457, 0.1921, 0.1664], ["Pd", "2c", 0.7026, 0.1901, 0.6624], ["P", "1a", 0.4184, 0, 0.8762], ["P", "1a", 0.8329, 0, 0.3689], ["P", "1b", 0.9206, 0.5, 0.6054]], "relaxed_in": "r²SCAN", "starting_structure": "a calculated one from the Materials Project"}, "ground_state": {"method": "r²SCAN", "program": "our DFT code", "energy_above_hull_meV_per_atom": 18, "magnetic_order": "none"}, "run_times": {"this_property": ["Our DFT code, r²SCAN single point with Bader charges (15 atoms, 420 k-points): 24 s on 16 vCPUs (AMD EPYC)."]}}